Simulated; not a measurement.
{"formula": "Ta2NbTe6", "space_group": "C2/m", "property": "relaxed structure and formation energy", "method": {"name": "r²SCAN+rVV10", "program": "dft", "known_error": "On layered crystals in our tests, it missed measured formation enthalpies by 0.08 eV per atom and volumes by 1.9% on average. Its competing phases and elements may have used any of our builds. Put on one zero, their energies agreed within 0.13 meV per atom in nine of ten, but about one magnetic run in fifty ended in another state."}, "notes": ["A learned potential took the relaxation's first steps, and DFT finished it. No distortion of lower symmetry was looked for, except any that an order of spins or orbitals brings, so the crystal may be unstable against one.", "The values with spin–orbit coupling rest on a further run, with no atom moved. All the others leave it out.", "The hull is built from a list of measured and predicted phases of these elements, in the same method. Most of those were relaxed by a learned potential and then loosely by DFT, which in a few left the potential's cell as it was.", "In our tests the cohesive energies of 22 transition metals missed by 0.4 eV per atom on average, and a compound carries its elements' errors in proportion.", "The states at the Fermi level are averaged over about 0.1 eV.", "A label such as Te1 counts that element's sites, in the structure's order.", "The formation energy is relative to bcc Ta, bcc Nb and trigonal Te.", "Our list of phases has no other structure of this formula, so none was compared."], "structure": {"cell": {"a": 17.715, "b": 3.645, "c": 8.175, "beta": 110.88}, "sites": [["Ta", "4i", 0.3555, 0, 0.7165], ["Nb", "2a", 0, 0, 0], ["Te", "4i", 0.1689, 0, 0.0569], ["Te", "4i", 0.1785, 0, 0.5649], ["Te", "4i", 0.4903, 0, 0.2594]], "relaxed_in": "r²SCAN+rVV10", "before_relaxation": {"source": "a calculated one from the Alexandria database", "space_group": "C2/m", "cell": {"a": 18.195, "b": 3.638, "c": 8.399, "beta": 112.63}, "sites": [["Ta", "4i", 0.3556, 0, 0.7189], ["Nb", "2a", 0, 0, 0], ["Te", "4i", 0.167, 0, 0.0564], ["Te", "4i", 0.1806, 0, 0.561], ["Te", "4i", 0.4927, 0, 0.2574]]}}, "values": {"formation_energy_eV_per_atom": -0.462, "energy_above_hull_meV_per_atom": 7, "cohesive_energy_eV_per_atom": 4.74, "band_gap_eV": 0.0, "states_at_fermi_level_per_eV_per_atom": 0.4, "unenhanced_sommerfeld_coefficient_mJ_per_K2_per_mol_of_atoms": 0.94, "density_g_per_cm3": 8.22, "volume_Å3_per_atom": 27.4, "magnetic_order": "none", "formation_energy_with_spin_orbit_eV_per_atom": -0.462, "band_gap_with_spin_orbit_eV": 0.0, "states_at_fermi_level_with_spin_orbit_per_eV_per_atom": 0.38, "dimensions_of_bonding": 2, "is_polar": false, "nearest_neighbours_Å": {"Ta–Te": 2.67, "Nb–Te": 2.85}, "neighbours": {"Ta": "6 Te at 2.67 to 2.93 Å, 2 Nb at 3.32 Å and 2 Ta at 3.64 Å [TaTe₆ octahedron, angles 77 to 111°]", "Nb": "6 Te (4 at 2.85 and 2 at 2.86 Å) and 4 Ta at 3.32 Å [NbTe₆ octahedron, angles 78 to 102°]", "Te1": "2 Ta at 2.74 Å and 1 Nb at 2.86 Å", "Te2": "3 Ta (2 at 2.83 and 1 at 2.93 Å)", "Te3": "1 Ta at 2.67 Å and 2 Nb at 2.85 Å"}, "shortest_distances_of_other_pairs_Å": {"Nb–Nb": 3.64}, "lowest_mixture_of_other_formulas": [{"formula": "TaTe2", "space_group": "C2/m", "share_of_atoms": 0.5, "formation_energy_eV_per_atom": -0.428, "structure_is_from": "the Materials Project"}, {"formula": "TaNb2Te6", "space_group": "Cm", "share_of_atoms": 0.5, "formation_energy_eV_per_atom": -0.511, "structure_is_by_analogy": true}], "energy_above_that_mixture_meV_per_atom": 7}, "notes_on_the_results": {"notes": ["Through its 6 Te, Ta shares edges with 4 Ta and 2 Nb. Through its 6 Te, Nb shares edges with 4 Ta and 2 Nb.", "The strongest bonds, judged by their lengths, form layers, and the shortest contact between those is Te–Te at 3.79 Å.", "No lower state came from starting with parallel or opposed spins. The first, coarse run had moments, which died in the relaxation."]}, "run_times": {"relaxation_and_ground_state": ["The learned potential PET-MAD, first guess at the structure, which DFT may not use (9 atoms): 11 s on 4 vCPUs (Intel Xeon).", "r²SCAN+rVV10 single point, 3 runs (9 atoms): from 14 s (160 k-points, light settings) to 16 s (36 k-points, spin-polarised) on 4 vCPUs (AMD EPYC), summing to 44 s.", "r²SCAN+rVV10 single point, 7 runs (spin-polarised, light settings): from 8 s (9 atoms, 160 k-points) to 25 s (18 atoms, 80 k-points) on 16 vCPUs (AMD EPYC), summing to 2.0 min.", "r²SCAN+rVV10 relaxation, 3 runs (9 atoms): from 21 s (405 k-points, 5 steps) to 34 s (160 k-points, spin-polarised, 9 steps) on 16 vCPUs (AMD EPYC), summing to 87 s.", "r²SCAN+rVV10 single point with band energies (9 atoms, 192 k-points, bands at 239 k-points): 13 s on 16 vCPUs (AMD EPYC).", "r²SCAN+rVV10 single point with density of states (9 atoms, 80 k-points, 640-point k-mesh for the density of states): 13 s on 16 vCPUs (AMD EPYC).", "r²SCAN+rVV10+SOC single point with density of states (9 atoms, 80 k-points, 640-point k-mesh for the density of states): 24 s on 16 vCPUs (AMD EPYC).", "Together these used 72 vCPU-minutes."]}}